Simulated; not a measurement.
{"formula": "Sr2YFe2AlO7", "space_group": "Ima2", "property": "a calculation that gave no result", "of": {"calculation": "a search for hops in a learned potential", "settings": {"ion": "Sr", "by": "interstitial"}}, "method": {"name": "a search for hops in a learned potential, for the crystal as relaxed in r²SCAN+U (U = 2.5 eV on Fe)", "program": "UPET 0.3.1, and the DFT code"}, "notes": ["The remaining notes are on the crystal's structure and ground state.", "In our tests on oxides, the gap in r²SCAN with a U missed measured ones by 0.5 eV on average, and was about as often too wide as too narrow.", "r²SCAN+U can choose the wrong magnetic order, or give one to a crystal that really has none."], "caution": "The crystal's structure or ground state is in some doubt; see the notes after the results.", "structure": {"cell": {"a": 21.856, "b": 5.763, "c": 5.529}, "sites": [["Sr", "8c", 0.1558, 0.0207, 0], ["Y", "4a", 0, 0, 0.0243], ["Fe", "8c", 0.0812, 0.5049, 1.0072], ["Al", "4b", 0.25, 0.5719, 0.0086], ["O", "4b", 0.25, 0.6803, 0.3119], ["O", "8c", 0.063, 0.2017, 0.7775], ["O", "8c", 0.0724, 0.7037, 0.7208], ["O", "8c", 0.1806, 0.0693, 0.4604]], "relaxed_in": "r²SCAN+U (U = 2.5 eV on Fe)", "starting_structure": "a calculated one from the Materials Project"}, "ground_state": {"method": "r²SCAN+U", "program": "dft", "energy_above_hull_meV_per_atom": 62, "magnetic_order": "antiferromagnetic"}, "notes_on_the_results": {"notes": ["No barrier is given for interstitial Sr, since the search in the learned potential failed to reach the saddle of a hop that may decide the barrier. So DFT had no sound path to calculate. The search ran in the learned potential PET-OMat, in a supercell of 104 atoms that repeats every 8.0 Å, with the crystal's lattice held. The interstitial and its saddles were then relaxed again in a cell of 312 atoms (11.5 Å), whose energies are given. The potential has no notion of charge. The interstitial can rest in several forms. Form A is at (0.23, 0.22, 0.05), with 5 O at 2.36 to 2.56 Å, 1 more O at 2.85 Å, 3 Al at 2.72 to 3.15 Å and 2 Sr at 2.86 to 3.06 Å. Form B, which is 0.10 eV higher, is at (0.25, 0.13, 0.19), with 5 O at 2.40 to 2.46 Å, 1 more O at 2.85 Å, 2 Al at 2.67 to 2.71 Å and 2 Sr at 2.98 Å. Form C, which is 0.35 eV lower, is at (0.38, 0.48, 0.05), with 5 O at 2.35 to 2.49 Å and 1 Fe at 2.68 Å (1 atom of Fe has moved 1.9 Å). Form D, which is 0.60 eV lower, is at (0.50, 0.00, 0.49), with 8 O at 2.41 to 2.62 Å, 2 Fe at 2.61 Å and 4 Y at 2.88 to 3.23 Å. Energies are counted from the interstitial's lowest form. The interstitial's lowest hops are one from form C to form A, in which 2 atoms move together, by 3.21 and 2.08 Å, with its saddle at 0.78 eV in the smaller cell; one from form C to form B, in which 2 atoms move together, by 2.61 and 2.39 Å, at 0.91 eV in the smaller cell; one from form C to form B, in which 2 atoms move together, by 3.21 and 2.39 Å, at 0.98 eV in the smaller cell; one from form C to form B, of 3.61 Å, at 1.10 eV in the smaller cell; one from form C to form B, in which 2 atoms move together, by 3.18 and 2.39 Å, at 1.27 eV in the smaller cell. A saddle that is given only for the smaller cell couldn't be followed into the larger. Of 24 candidate hops, 10 were followed to a saddle, and 4 of those proved to be several hops in a row. As the potential relaxes them, without DFT, the hops that it followed to a saddle cross the crystal along c at 0.98 eV, which is at best an upper limit. That figure doesn't count as a value. As the potential relaxes it, a form of the interstitial has equivalent places 0.7 Å apart, which the search counts as one. No saddle was sought for the step between them, so if the path needs that step, the barrier may be higher. Halfway along, and roughly relaxed by the potential in the smaller cell, 2 hops whose saddles weren't reached lie at 0.10 eV and 1.07 eV. The search broke down there, so that is no result. Every barrier, place, length and energy here, but the perfect crystal's, comes from structures that the learned potential relaxed and DFT didn't. Fixed settings of the search for hops, unless a run says otherwise: BFGS relaxes the defect's forms to 0.015 eV/Å or for 150 steps, whichever comes first. Each hop is first relaxed halfway along, in up to 5 of the roomiest ways past the atoms in between. Only hops that may bear on a barrier, and a few more, get a band, by one of those ways. Another way gets one only if its middle lies below that band's top, so a lower way can be missed. A band starts with 5 to 9 images between its ends, and has springs of 1 eV/Å² and the improved tangent. FIRE moves it to 0.3 eV/Å or for 25 steps, and then, with its top image climbing and looser limits for the others, to 0.04 eV/Å or for 80 steps. A band that passes a resting place is split there. A top image that hasn't settled is then moved on its own, by BFGS. A hop is given up if its ends relax to other places, if over 0.12 eV/Å is left on its top image, or if an atom jumps over 2.2 Å between images. In a larger cell BFGS relaxes each form and saddle to 0.01 eV/Å or for 110 steps, with a saddle kept from moving along its unstable mode, or along its band if none is found. It counts as lost there if its fastest atom's distance to one of its 4 nearest neighbours changes by over 0.3 Å. Any band still running 120 minutes into the search is stopped, and so is any relaxation at 180 minutes. Fixed settings of the denser bands in PET-OMat: up to 12 hops that still have no saddle, and may decide the easiest path or the barrier that was asked for, get such bands from two starts, and keep the lower. Those have 7 to 35 images between their ends, whatever number the run has set, and springs of 5 eV/Å². FIRE moves them whole for up to 250 steps, and only then do their top images climb, by BFGS. They are given up 220 minutes into the search, and in this potential the search's other two limits on time are 180 minutes longer than usual. Within one search, any second potential only recalculates the energies, with no atom moved, and its figures aren't given here.", "The remaining notes are on the crystal's structure and ground state.", "The lowest calculated mixture of competing phases rests on the fitted energy of Fe, with which that metal's compounds are usually off by 0.1 eV for each of its atoms, and seldom by over 0.3. Alloys and other metal-rich compounds of Fe are left out in r²SCAN+U, and one of them might lower the mixture."]}, "run_times": {"this_calculation": ["The learned potential PET-OMat, relaxations and nudged elastic bands for an interstitial's hops, then single points of the smaller cell in MACE-MPA-0 (105 atoms, at least 10 paths, minima and saddles relaxed again with 313 atoms): 4.4 h on 16 vCPUs (AMD EPYC)."]}}